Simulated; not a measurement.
{"title": "Sb in place of As, by its depth in GaAs(111)B-2×2", "sort": "surface segregation", "process": "epitaxy on GaAs from the vapour, or its doping, pretreatment or contamination", "equation": "Sb (deep) + As (shallow) → Sb (shallow) + As (deep)", "surface": "GaAs(111)B-2×2: one As trimer and one rest atom in each 2×2 unit. It is clean.", "series": [{"series": "surface segregation, as the face changes (dopant: Sb; its sublattice: anion sites; crystal: GaAs; cover: none)", "what_changes": "the face", "here": "(111)B-2×2"}, {"series": "surface segregation, as the dopant changes (its sublattice: anion sites; crystal: GaAs; face: (111)B-2×2; cover: none)", "what_changes": "the dopant", "here": "Sb"}, {"series": "surface segregation, as the crystal changes (dopant: Sb; its sublattice: anion sites; face: (111)B-2×2; cover: none)", "what_changes": "the crystal", "here": "GaAs"}], "method": {"slab": "The slab has 10 atomic layers, and was built at the bulk's r²SCAN+rVV10 lattice constants. Its lowest two layers are held, as is the underside's ending of H on three dangling bonds in four and AsH₃ on the fourth. The top's reconstruction and cover were chosen, and weren't tested against others. The dopant was relaxed from the lattice's sites. No other form, such as an interstitial, was searched for. For this record DFT relaxed all but the 45 held atoms of the slab's 150 (Ga₆₀SbAs₇₁H₁₈), in a periodic cell of 13.83 by 13.83 Å at 60° (1.66 nm²) that is 32.5 Å high.", "dft": "Plane-wave PAW DFT in our DFT code, with a cutoff of 510 eV (around which the plane waves fade out), a 2×2 mesh of k-points shifted from Γ by 0.5 and 0.5 of a step, Gaussian smearing of 0.02 eV and a dipole correction. Structures were converged on r²SCAN+rVV10's own forces, to 0.03 eV/Å unless a doubt says otherwise, by our optimiser, in which a learned potential only chooses the next point. Each energy is then a single point with a search for lower electronic states, magnetic ones included. The values in HSE06-D3(BJ), rev-vdW-DF2, RPBE and ωB97M-V are such single points on r²SCAN+rVV10's structures, and not those methods' own minima or saddles. RPBE has no dispersion term, so can put a state that dispersion binds, as it does a large adsorbed molecule, far too high.", "search": "Each slab was relaxed by DFT from the built lattice, with no search for rebuilt forms, so a lower form may exist."}, "known_errors": ["This sort of step missed our check against measurements. Against 6 measured segregation enthalpies on Si(001) and Ge(001), r²SCAN+rVV10 was off by 0.29 eV on average (53% of their mean size), and too low in 4. On the same structures the error was 0.30 eV (53%) in HSE06-D3(BJ), 0.26 eV (47%) in rev-vdW-DF2, 0.28 eV (51%) in RPBE. Of 9 differences over 0.3 eV between those cases, r²SCAN+rVV10 had the right sign in 8, and was off by 0.39 eV (72%) on average. The references are all one laboratory's, from growth that may not have reached equilibrium, and no compound was checked.", "On our structures, mostly of non-metals, VASP's single points repeated 133 of r²SCAN+rVV10's barriers to 0.008 eV on average (1% of their mean size), and 159 reaction energies to 0.012 eV (1%). A finer k-mesh moved such values by under 0.01 eV on average (under 1%), and by 0.17 eV at most.", "Segregation energies can depend more on the k-mesh than that average, where the dopant gives a carrier. A dopant can also give its carrier to the surface's own states, and its energy then needn't have levelled off by the deep reference's layer.", "Energies are electronic ones, extrapolated to no smearing, with no zero-point, thermal or entropy terms and no spin–orbit coupling. They hold for this slab and coverage, and the slab's size wasn't varied for this case."], "values": [{"quantity": "segregation energy to an adatom's place", "definition": "The neutral slab's energy with the Sb atom there, less that with it in the fifth atomic layer, so it's negative where the shallower site is favoured. There is one Sb atom to 166 Å² of the face, so neither state is the dilute bulk's. Where a layer has several such sites, the lowest counts.", "eV": {"r²SCAN+rVV10": -0.64, "HSE06-D3(BJ)": -0.55, "rev-vdW-DF2": -0.62, "RPBE": -0.67, "ωB97M-V": -0.57}, "agreement": "The slab's 4 methods with dispersion agree on the sign, and span 0.09 eV, or 14% of r²SCAN+rVV10's value. RPBE, without dispersion, has the same sign as r²SCAN+rVV10."}, {"quantity": "segregation energy to the top atomic layer (a site that bears an adatom)", "definition": "As for the value before, at this site.", "eV": {"r²SCAN+rVV10": -0.17, "HSE06-D3(BJ)": -0.14, "rev-vdW-DF2": -0.13, "RPBE": -0.14, "ωB97M-V": -0.15}, "agreement": "The slab's 4 methods with dispersion agree on the sign, and span 0.04 eV, or 24% of r²SCAN+rVV10's value. RPBE, without dispersion, has the same sign as r²SCAN+rVV10."}, {"quantity": "segregation energy to the top atomic layer (a threefold site)", "definition": "As for the value before, at this site.", "eV": {"r²SCAN+rVV10": -0.27, "HSE06-D3(BJ)": -0.24, "rev-vdW-DF2": -0.25, "RPBE": -0.22, "ωB97M-V": -0.25}, "agreement": "The slab's 4 methods with dispersion agree on the sign, and span 0.03 eV, or 11% of r²SCAN+rVV10's value. RPBE, without dispersion, has the same sign as r²SCAN+rVV10."}, {"quantity": "segregation energy to the third atomic layer", "definition": "As for the value before, at this site.", "eV": {"r²SCAN+rVV10": -0.04, "HSE06-D3(BJ)": -0.03, "rev-vdW-DF2": -0.03, "RPBE": -0.03, "ωB97M-V": -0.02}, "agreement": "The slab's 4 methods with dispersion agree on the sign, and span 0.02 eV."}], "states": {"about": "All of these are r²SCAN+rVV10's, unless a key names another method. An atom's number is its place in the cell, and a bonded neighbour is any atom within about 1.3 times the sum of the covalent radii, which at a saddle can be a mere contact. Bader's charges are left out where their basins were doubtful, and on a slab with covalent bonds between like atoms, where their signs can mislead. Löwdin's are on another scale, and are too positive by the electrons that their orbitals miss, as their mean shows. A slab's gap and edges are those of the whole thin slab at its k-points, surface states and underside included, so they aren't the material's own. Those points omit Γ, so they can overstate even the slab's gap, and serve only to compare states. The dipole is the whole cell's, and is positive where its positive end is on top.", "each": [{"state": "Sb in an adatom's place", "formula": "Ga₆₀SbAs₇₁H₁₈", "forms_relaxed_by_dft": 1, "bonded_neighbours_Å": {"Sb147": "As7 2.63, As146 2.68, As145 2.68"}, "loewdin_charges_e": {"Sb147": 0.29, "mean of all atoms": 0.03}, "gap_eV": {"r²SCAN+rVV10": 1.71, "HSE06-D3(BJ)": 2.09}, "band_edges_from_the_vacuum_eV": {"r²SCAN+rVV10": {"highest_filled": -5.19, "lowest_empty": -3.48}, "HSE06-D3(BJ)": {"highest_filled": -5.36, "lowest_empty": -3.27}}, "dipole_e_Å": -1.5, "positions_Å": "As7 8.10 5.95 22.68; As145 8.60 2.59 25.04; As146 10.75 3.83 25.04; Sb147 8.49 5.26 25.19"}, {"state": "Sb in the top atomic layer (a site that bears an adatom)", "formula": "Ga₆₀SbAs₇₁H₁₈", "forms_relaxed_by_dft": 1, "bonded_neighbours_Å": {"Sb7": "Ga18 2.59, Ga19 2.65, Ga21 2.65, As147 2.64"}, "loewdin_charges_e": {"Sb7": 0.29, "mean of all atoms": 0.03}, "gap_eV": {"r²SCAN+rVV10": 1.7, "HSE06-D3(BJ)": 2.08}, "band_edges_from_the_vacuum_eV": {"r²SCAN+rVV10": {"highest_filled": -5.23, "lowest_empty": -3.54}, "HSE06-D3(BJ)": {"highest_filled": -5.4, "lowest_empty": -3.33}}, "dipole_e_Å": -1.55, "positions_Å": "Sb7 8.10 5.94 22.84; Ga18 9.26 3.93 21.70; Ga19 5.55 5.83 22.14; Ga21 9.47 8.10 22.14; As147 8.62 5.04 25.26"}, {"state": "Sb in the top atomic layer (a threefold site)", "formula": "Ga₆₀SbAs₇₁H₁₈", "forms_relaxed_by_dft": 1, "bonded_neighbours_Å": {"Sb5": "Ga15 2.60, Ga19 2.60, Ga17 2.61"}, "loewdin_charges_e": {"Sb5": 0.07, "mean of all atoms": 0.03}, "gap_eV": {"r²SCAN+rVV10": 1.7, "HSE06-D3(BJ)": 2.08}, "band_edges_from_the_vacuum_eV": {"r²SCAN+rVV10": {"highest_filled": -5.22, "lowest_empty": -3.53}, "HSE06-D3(BJ)": {"highest_filled": -5.39, "lowest_empty": -3.32}}, "dipole_e_Å": -1.55, "positions_Å": "Sb5 4.61 3.99 23.55; Ga15 5.71 2.09 22.15; Ga17 2.42 3.99 22.14; Ga19 5.71 5.89 22.15"}, {"state": "Sb in the third atomic layer", "formula": "Ga₆₀SbAs₇₁H₁₈", "forms_relaxed_by_dft": 2, "bonded_neighbours_Å": {"Sb31": "Ga41 2.59, Ga43 2.59, Ga45 2.59, Ga19 2.64"}, "loewdin_charges_e": {"Sb31": 0.21, "mean of all atoms": 0.03}, "gap_eV": {"r²SCAN+rVV10": 1.67, "HSE06-D3(BJ)": 2.05}, "band_edges_from_the_vacuum_eV": {"r²SCAN+rVV10": {"highest_filled": -5.21, "lowest_empty": -3.54}, "HSE06-D3(BJ)": {"highest_filled": -5.37, "lowest_empty": -3.32}}, "dipole_e_Å": -1.55, "positions_Å": "Ga19 5.66 5.82 22.35; Sb31 5.76 5.99 19.71; Ga41 6.91 3.90 18.70; Ga43 3.38 5.94 18.70; Ga45 6.97 8.09 18.81"}, {"state": "Sb in the fifth atomic layer", "formula": "Ga₆₀SbAs₇₁H₁₈", "forms_relaxed_by_dft": 2, "bonded_neighbours_Å": {"Sb57": "Ga67 2.59, Ga71 2.59, Ga69 2.59, Ga45 2.61"}, "loewdin_charges_e": {"Sb57": 0.23, "mean of all atoms": 0.03}, "gap_eV": {"r²SCAN+rVV10": 1.66, "HSE06-D3(BJ)": 2.04}, "band_edges_from_the_vacuum_eV": {"r²SCAN+rVV10": {"highest_filled": -5.21, "lowest_empty": -3.55}, "HSE06-D3(BJ)": {"highest_filled": -5.37, "lowest_empty": -3.34}}, "dipole_e_Å": -1.55, "positions_Å": "Ga45 6.91 7.99 19.00; Sb57 6.91 7.99 16.40; Ga67 8.13 5.89 15.49; Ga69 4.50 7.99 15.45; Ga71 8.13 10.08 15.49"}]}, "run_times": ["r²SCAN+rVV10 relaxation in our DFT code, with the learned potential PET-MAD choosing the steps, 7 runs (150 atoms): 141 to 374 s each on 32 vCPUs (AMD EPYC, Intel Xeon).", "r²SCAN+rVV10 single point in our DFT code, with a search for lower electronic states, 7 runs (150 atoms): 296 to 822 s each on 32 vCPUs (AMD EPYC 9755, Intel Xeon).", "rev-vdW-DF2 single point in our DFT code, with a search for lower electronic states, 5 runs (150 atoms): 174 to 774 s each on 32 vCPUs (AMD EPYC, Intel Xeon).", "RPBE single point in our DFT code, with a search for lower electronic states, 5 runs (150 atoms): 159 to 484 s each on 32 vCPUs (AMD EPYC, Intel Xeon).", "a run of our DFT code that needed more memory, 10 runs (150 atoms): 438 to 3,720 s each on 32 vCPUs (AMD EPYC, Intel Xeon).", "HSE06-D3(BJ) single point in our DFT code, with a search for lower electronic states, 5 runs (150 atoms): 55 to 64 s each on one H100.", "ωB97M-V single point in our DFT code, with a search for lower electronic states, 5 runs (150 atoms): 180 to 186 s each on one H100."]}